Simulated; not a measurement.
{"formula": "FeTi3(PO4)6", "space_group": "R3", "property": "refractive index and optical absorption", "method": {"name": "r²SCAN+U by independent particles, moved to HSE06's gap, without excitons, local fields, phonons or spin–orbit coupling", "program": "dft", "known_error": "Our tests don't cover a spectrum that fails its checks."}, "notes": ["HSE06 can hold up moments and open a false gap in a compound that is really a metal, as many with one d electron or a mixed valence are.", "Coordinates of k are in the reciprocal axes of the conventional cell.", "The remaining notes are on the crystal's structure and ground state.", "In our tests on oxides, the gap in r²SCAN with a U missed measured ones by 0.5 eV on average, and was about as often too wide as too narrow.", "r²SCAN+U can choose the wrong magnetic order, or give one to a crystal that really has none."], "caution": "Some of these results are doubtful; see the notes after them.", "structure": {"cell": {"a": 8.565, "c": 21.805}, "sites": [["Fe", "3a", 0, 0, -0.0004], ["Ti", "3a", 0, 0, 0.2181], ["Ti", "3a", 0, 0, 0.4967], ["Ti", "3a", 0, 0, 0.7158], ["P", "9b", 0.0002, 0.2849, 0.1079], ["P", "9b", -0.0028, 0.7164, 0.607], ["O", "9b", 0.0023, 0.8165, 0.2682], ["O", "9b", 0.0029, 0.8181, 0.5492], ["O", "9b", 0.0598, 0.2103, 0.7641], ["O", "9b", 0.0429, 0.2079, 0.0512], ["O", "9b", 0.1756, 0.7115, 0.3299], ["O", "9b", 0.1464, 0.4819, 0.1143], ["O", "9b", 0.1552, 0.4766, 0.8318], ["O", "9b", 0.1825, 0.7351, 0.6168]], "relaxed_in": "r²SCAN+U (U = 2.5 eV on Fe and 1.4 eV on Ti)", "starting_structure": "a calculated one from the Materials Project"}, "values": {"refractive_index_at_589_nm": null, "onset_of_direct_absorption_at_1_per_μm_eV": null}, "ground_state": {"method": "r²SCAN+U", "program": "dft", "energy_above_hull_meV_per_atom": 90, "magnetic_order": "ferromagnetic"}, "notes_on_the_results": {"notes": ["The unshifted direct gap is under 0.15 eV. The dipoles grow as one over that gap, and a shift doesn't shrink them, so the absorption near the edge can be far too high. So none of the figures in these notes is given as a value.", "Optical spectrum by independent particles, in the DFT code with r²SCAN+U, without excitons, local fields, phonons or spin–orbit coupling. Every transition is moved up by 0.67 eV, which makes the least direct gap 0.79 eV, as in HSE06. The band gap in HSE06 is 0.72 eV, and without phonons nothing is absorbed between the two.", "The transition across r²SCAN+U's least direct gap, at a point near k = (0.11, 0.18, 0.08), is weak: its Kane energy 2|p|²/m is 0.04 eV, as a mean over polarisations (0.05 across c and 0.00 along c). No transition at that point up to 3.0 eV higher has a mean Kane energy of 1 eV. But absorption is strong just above that gap, from transitions at other k-points, so this one doesn't describe the edge, which is given no Kane energy.", "Averaged over polarisations, absorption reaches 1 per μm (10⁴ cm⁻¹) at 0.79 eV, which is 0.06 eV above the band gap of 0.72 eV, and 10 per μm at 0.80 eV. At 589 nm (2.10 eV) it is 4.6 per μm.", "The polarisations' onsets lie close together: their spread, from where one reaches 1 per μm to where all do, is 0.01 eV.", "Up to 8 eV, the mean ε₂, smoothed by 0.1 eV, has peaks of 19 at 1.0 eV, 2.8 at 2.4 eV and 4.0 at 4.9 eV.", "With the ions held, the mean permittivity is 9.76 in the static limit, for a long-wave index of 3.12 and a birefringence of 0.261. At 589 nm the mean refractive index is 1.36 (1.48 across c and 1.08 along c), with a birefringence of 0.397. That photon's energy lies above the direct gap, so the index there is the real part of a complex one, and can change fast with the wavelength. The mean index rises by 0.4031 from 656 to 486 nm, for an Abbe number of 0.9, which doesn't count, since the crystal absorbs at or near those wavelengths.", "Sunlight (AM1.5G) offers 59.3 mA/cm² above the band gap of 0.72 eV, of which a film 500 nm thick on a mirror, with no reflection at its front, absorbs 55.0 by direct transitions. With only the radiative loss of a perfect absorber with that gap, the film's efficiency would be 22.6%.", "The shift exceeds the gap that it corrects, so the strength of the absorption near the edge is uncertain. In a magnet one shift for all transitions is crude, and those within an ion's own shell, which colour many such crystals, are missing.", "The remaining notes are on the crystal's structure and ground state.", "The Fe ions lie on a symmetry axis and, by a rough count from the net moment, may have their d level partly filled. Uniform strains that split it led to no clearly lower state, but no run started from a Jahn–Teller distortion that alternates from ion to ion. So r²SCAN+U could have missed a gap that needs such a distortion, or an order of the orbitals or charges."]}, "run_times": {"this_property": ["HSE06 single point with band energies, 4 runs (34 atoms, 16 k-points, spin-polarised): from 2.2 min (bands at 7 k-points) to 6.1 min (bands at 18 k-points) on 16 vCPUs (AMD EPYC), summing to 17 min.", "PBEsol+U single point, 2 runs (34 atoms, 9 k-points, spin-polarised): 15 to 17 s each on 4 vCPUs (AMD EPYC).", "PBEsol+U search for the lowest filling of the orbitals (34 atoms, 9 k-points, spin-polarised, light settings): 24 s on 4 vCPUs (AMD EPYC).", "r²SCAN+U single point with independent-particle optics (34 atoms, 6×6×6 k-mesh, 237 bands, k·p interpolation between the k-points, spin-polarised): 3.0 min on 16 vCPUs (AMD EPYC).", "r²SCAN+U single point with independent-particle optics (34 atoms, 6×6×6 k-mesh, 1 k-point for the optics, 59 empty bands, spin-polarised): 2.2 min on 16 vCPUs (AMD EPYC).", "Together these used 6.0 vCPU-hours."]}}